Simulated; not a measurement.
{"formula": "HgCd4O5", "space_group": "C2/m", "property": "relaxed structure and formation energy", "method": {"name": "r²SCAN", "program": "dft", "known_error": "On oxides and halides in our tests, it missed measured formation enthalpies by 0.07 eV per atom and volumes by 1% on average. Its competing phases and elements may have used any of our builds. Put on one zero, their energies agreed within 0.13 meV per atom in nine of ten, but about one magnetic run in fifty ended in another state."}, "notes": ["A learned potential took the relaxation's first steps, and DFT finished it. No distortion of lower symmetry was looked for, except any that an order of spins or orbitals brings, so the crystal may be unstable against one.", "The values with spin–orbit coupling rest on a further run, with no atom moved. All the others leave it out.", "The hull is built from a list of measured and predicted phases of these elements, in the same method. Most of those were relaxed by a learned potential and then loosely by DFT, which in a few left the potential's cell as it was.", "A label such as Cd1 counts that element's sites, in the structure's order.", "The formation energy is relative to solid Hg, hcp Cd and O₂ molecules.", "Our list of phases has no other structure of this formula, so none was compared."], "caution": "Some of these results are doubtful; see the notes after them.", "structure": {"cell": {"a": 11.124, "b": 3.349, "c": 8.218, "beta": 119.73}, "sites": [["Hg", "2a", 0, 0, 0], ["Cd", "4i", 0.2022, 0, 0.7983], ["Cd", "4i", 0.4023, 0, 0.6011], ["O", "2c", 0, 0, 0.5], ["O", "4i", 0.2018, 0, 0.3059], ["O", "4i", 0.3947, 0, 0.1059]], "relaxed_in": "r²SCAN", "before_relaxation": {"source": "a calculated one from the Alexandria database", "space_group": "C2/m", "cell": {"a": 11.299, "b": 3.402, "c": 8.349, "beta": 119.62}, "sites": [["Hg", "2a", 0, 0, 0], ["Cd", "4i", 0.202, 0, 0.7981], ["Cd", "4i", 0.4022, 0, 0.6011], ["O", "2c", 0, 0, 0.5], ["O", "4i", 0.2023, 0, 0.3061], ["O", "4i", 0.395, 0, 0.1056]]}}, "values": {"formation_energy_eV_per_atom": -1.048, "energy_above_hull_meV_per_atom": 47, "cohesive_energy_eV_per_atom": 2.94, "band_gap_eV": 0.0, "states_at_fermi_level_per_eV_per_atom": null, "unenhanced_sommerfeld_coefficient_mJ_per_K2_per_mol_of_atoms": null, "density_g_per_cm3": 9.12, "volume_Å3_per_atom": 13.29, "magnetic_order": "none", "formation_energy_with_spin_orbit_eV_per_atom": -1.042, "band_gap_with_spin_orbit_eV": 0.0, "states_at_fermi_level_with_spin_orbit_per_eV_per_atom": null, "dimensions_of_bonding": 3, "is_polar": false, "nearest_neighbours_Å": {"Cd–O": 2.33, "Hg–O": 2.4}, "neighbours": {"Hg": "6 O (2 at 2.40 and 4 at 2.44 Å) [HgO₆ octahedron, angles 87 to 93°]", "Cd1": "6 O (2 at 2.33, 2 at 2.36 and 2 at 2.37 Å) [CdO₆ octahedron]", "Cd2": "6 O at 2.34 to 2.37 Å [CdO₆ octahedron]", "O1": "6 Cd (4 at 2.36 and 2 at 2.37 Å)", "O2": "5 Cd (1 at 2.34, 2 at 2.36 and 2 at 2.37 Å) and 1 Hg at 2.40 Å", "O3": "4 Cd (2 at 2.33, 1 at 2.35 and 1 at 2.37 Å) and 2 Hg at 2.44 Å"}, "shortest_distances_of_other_pairs_Å": {"Cd–Cd": 3.33, "Hg–Cd": 3.33, "Hg–Hg": 3.35}, "lowest_mixture_of_other_formulas": [{"formula": "CdO", "space_group": "Fm-3m", "share_of_atoms": 0.6, "formation_energy_eV_per_atom": -1.257, "structure_is_from": "the Materials Project"}, {"formula": "HgCdO2", "space_group": "C2/m", "share_of_atoms": 0.4, "formation_energy_eV_per_atom": -0.853, "structure_is_from": "the Materials Project"}], "energy_above_that_mixture_meV_per_atom": 47}, "notes_on_the_results": {"notes": ["Through its 6 O, Hg shares edges with 2 Hg and 10 Cd, and corners with 6 Cd. Through its 6 O, Cd1 shares edges with 3 Hg and 9 Cd, and corners with 2 Hg and 4 Cd (Cd–O–Cd 175 to 180°). Through its 6 O, Cd2 shares edges with 2 Hg and 10 Cd, and corners with 1 Hg and 5 Cd (Cd–O–Cd 175 to 180°).", "No lower state came from starting with parallel spins.", "It has no gap, as the valence and conduction bands overlap, by at least 0.32 eV.", "With spin–orbit coupling it has no gap, as the valence and conduction bands overlap by at least 0.33 eV. Without it there is none, as they overlap by at least 0.32 eV. The two overlaps come from different k-points, so a change in them needn't all be the coupling's.", "Its bands, in r²SCAN, touch or overlap only slightly, and that functional can close a real gap.", "No value is given for the states at the Fermi level or the Sommerfeld coefficient, since the states vary too steeply with energy there for an average to describe them."]}, "run_times": {"relaxation_and_ground_state": ["The learned potential PET-MAD, first guess at the structure, which DFT may not use (10 atoms): 13 s on 4 vCPUs (AMD EPYC).", "r²SCAN single point, 4 runs (10 atoms): from 6 s (144 k-points, light settings) to 15 s (81 k-points, spin-polarised) on 4 vCPUs (AMD EPYC), summing to 41 s.", "r²SCAN single point (10 atoms, 735 k-points): 9 s on 16 vCPUs (AMD EPYC).", "r²SCAN relaxation (10 atoms, 288 k-points, 4 steps): 7 s on 16 vCPUs (AMD EPYC).", "r²SCAN single point with band energies, 2 runs (10 atoms, 400 k-points): 13 s (bands at 432 k-points) and 26 s (bands at 1,529 k-points) on 16 vCPUs (AMD EPYC).", "r²SCAN single point with band energies, 2 runs (10 atoms, 400 k-points): 18 s (bands at 22 k-points) and 19 s (bands at 15 k-points) on 4 vCPUs (AMD EPYC).", "r²SCAN single point with density of states (10 atoms, 144 k-points, 1,152-point k-mesh for the density of states): 10 s on 16 vCPUs (AMD EPYC).", "r²SCAN+SOC single point with density of states (10 atoms, 144 k-points, 1,152-point k-mesh for the density of states): 32 s on 16 vCPUs (AMD EPYC).", "r²SCAN+SOC single point with band energies (10 atoms, 144 k-points, bands at 11 k-points): 11 s on 16 vCPUs (AMD EPYC).", "Together these used 35 vCPU-minutes."]}}